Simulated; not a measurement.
{"formula": "MgTa2Co2", "space_group": "P4/mbm", "property": "electric field gradients and quadrupole couplings", "method": {"name": "r²SCAN", "program": "dft", "known_error": "In our tests on 74 crystals, none a known magnet or with a U, 83 quadrupole couplings lay typically 10% from the measured ones, but small ones can be far off, and in four salts with nearly degenerate d orbitals Fe's Mössbauer splittings were mostly 1.6 to 3 times too large."}, "notes": ["The gradients are for atoms at rest. Vzz is the tensor's principal value of largest size. A coupling is the size of eQVzz/h, for the isotope's tabulated quadrupole moment Q (Stone, IAEA, INDC(NDS)-0833, 2021).", "Spin–orbit coupling is left out, which can move the gradients at and beside Ta. In our tests it moved some heavy elements' by next to nothing, and Bi's in Bi₂Se₃ by over half.", "The gradients are those of the magnetic state, whose order, uneven filling of the orbitals or slight distortion can give a site a gradient or an asymmetry that the structure's symmetry forbids. Where it makes a site's atoms differ, the largest is given. An NQR line leaves out the hyperfine field of that order, which would split it.", "The remaining notes are on the crystal's structure and ground state.", "r²SCAN puts the magnetic metals Cr, Fe and Co too low in energy beside many of their compounds, so one that has been made can seem unstable, most of all where that element is among its competing phases.", "r²SCAN can give a metal moments that are too large, or that the real one lacks, and can choose the wrong order."], "caution": "Some of these results are doubtful; see the notes after them.", "structure": {"cell": {"a": 7.099, "c": 2.987}, "sites": [["Mg", "2a", 0, 0, 0], ["Ta", "4h", 0.1637, 0.6637, 0.5], ["Co", "4g", 0.37, 0.87, 0]], "relaxed_in": "r²SCAN", "starting_structure": "a calculated one from the Alexandria database"}, "values": {"sites": {"Mg": {"Vzz_1e21_V_per_m2": 1.24, "asymmetry": 0.0, "isotope": "25Mg", "quadrupole_coupling_size_MHz": 5.95, "highest_NQR_line_MHz": 1.79}, "Ta": {"Vzz_1e21_V_per_m2": 21.6, "asymmetry": 0.18, "isotope": "181Ta", "quadrupole_coupling_size_MHz": 1658, "highest_NQR_line_MHz": 354}, "Co": {"Vzz_1e21_V_per_m2": 4.64, "asymmetry": 0.02, "Vzz_axis": "along c", "isotope": "59Co", "quadrupole_coupling_size_MHz": 47.1, "highest_NQR_line_MHz": 10.1}}}, "ground_state": {"method": "r²SCAN", "program": "dft", "energy_above_hull_meV_per_atom": 137, "magnetic_order": "antiferromagnetic"}, "notes_on_the_results": {"notes": ["By Löwdin's projections, Co's d orbitals hold 7.86 electrons, and dxy + dx²−y² − (dxz + dyz)/2 − dz² is +0.09, with z along the axis of Vzz. These counts move charge from anions to cations, so they compare only between sites with like neighbours, and to about 0.03 electron. A positive imbalance makes Vzz more positive, but uneven p orbitals, which aren't counted, often outweigh it.", "At Mg and Ta, a coarser mesh of k-points may change the gradient by up to a quarter, or by 0.04 × 10²¹ V/m² where it is small."]}, "run_times": {"this_property": ["r²SCAN single point with electric field gradients, 2 runs (10 atoms, spin-polarised): 72 s (1,274 k-points) and 2.0 min (2,432 k-points) on 16 vCPUs (AMD EPYC).", "r²SCAN single point (10 atoms, 550 k-points, spin-polarised): 55 s on 16 vCPUs (AMD EPYC).", "Together these used 66 vCPU-minutes."]}}